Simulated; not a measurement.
{"formula": "MgSiO3", "space_group": "R-3", "property": "relaxed structure and ground state", "method": {"name": "rev-vdW-DF2", "program": "VASP 6.6.1", "in_general": "The crystal is relaxed with density functional theory in VASP, a plane-wave PAW code, using rev-vdW-DF2, a nonlocal van der Waals functional, with spin. DFT starts from a learned potential's guess (PET-MAD or PET-OMat) where that lies near the starting structure, and from the starting structure too where the guess goes far. A few collinear magnetic orders are tried wherever a moment survives, and the relaxation keeps the starting symmetry unless such an order lowers it. All this is at 0 K, for perfectly ordered crystals, without zero-point energy, spin–orbit coupling or a Hubbard U. VASP gives the energies, forces and stresses, and our own optimiser moves the atoms and the cell, with the stress corrected for the finite cutoff."}, "structure": {"cell": {"a": 4.766, "c": 13.628}, "sites": [["Mg", "6c", 0, 0, 0.1398], ["Si", "6c", 0, 0, 0.3425], ["O", "18f", 0.0117, 0.3808, 0.9261]], "relaxed_in": "rev-vdW-DF2", "starting_structure": "a calculated one from the Materials Project", "before_relaxation": {"space_group": "R-3", "cell": {"a": 4.787, "c": 13.729}, "sites": [["Mg", "6c", 0, 0, 0.1396], ["Si", "6c", 0, 0, 0.3421], ["O", "18f", 0.0114, 0.3815, 0.9265]]}}, "values": {"volume_Å3_per_atom": 8.94, "density_g_per_cm3": 3.73, "formation_energy_eV_per_atom": -2.875, "band_gap_eV": 6.01, "least_direct_gap_eV": 6.12, "magnetic_order": "none"}, "notes_on_the_results": {"notes": ["Relaxed MgSiO₃: space group R-3, 10 atoms in the primitive cell, 8.94 Å³ per atom, 3.73 g/cm³", "Neighbours: Mg has 6 O (3 at 2.00 and 3 at 2.19 Å) [MgO₆ octahedron, angles 70 to 101°]. Si has 6 O (3 at 1.78 and 3 at 1.84 Å) [SiO₆ octahedron, angles 81 to 98°]. O has 2 Si at 1.78 and 1.84 Å and 2 Mg at 2.00 and 2.19 Å. The shortest Mg–Si distance is 2.76 Å, Si–Si 2.76 Å and Mg–Mg 2.85 Å.", "Formation energy: −2.875 eV per atom, from hcp Mg (space group P6_3/mmc), Si (space group Fd-3m) and O₂ molecules.", "Magnetism: no moments survive from a start with parallel spins.", "Band gap (rev-vdW-DF2): 6.01 eV, indirect, from a point near k = (0.12, 0.15, 0.06) to Γ. The least direct gap is 6.12 eV, at Γ. Here k is in the reciprocal axes of the conventional cell."]}, "run_times": {"this_calculation": ["VASP, rev-vdW-DF2 single point, 2 runs (10 atoms): 30 s (4×4×4 k-mesh, spin-polarised, light settings) and 31 s (245 k-points) on 16 vCPUs.", "The learned potential PET-OMat, finite-difference Hessian to precondition DFT's relaxation (10 atoms): 9 s on 4 vCPUs (Intel Xeon).", "VASP, rev-vdW-DF2 relaxation (10 atoms, 4×4×4 k-mesh, 3 steps): 49 s on 16 vCPUs (Intel Xeon).", "VASP, rev-vdW-DF2 single point with band energies (10 atoms, 100 k-points, bands at 190 k-points): 67 s on 16 vCPUs (Intel Xeon).", "Together these used 48 vCPU-minutes."]}}